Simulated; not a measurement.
{"formula": "Ni3Pd2Cu", "space_group": "C2/m", "property": "orbital make-up of the electronic states", "method": {"name": "r²SCAN, with Löwdin's projections of the states", "program": "our DFT code", "known_error": "In our tests on 61 crystals, our DFT code and VASP agreed within 0.05 eV on a centre and 1 point on a share nine times in ten, but another choice of orbitals often changes a share by 10 to 60% of itself, and typically moves a centre by 0.1 eV, or by 0.3 for an early metal's d and 0.7 for a metal's p."}, "notes": ["Our DFT code projects the states on free atoms' orbitals, made orthogonal by Löwdin's method, and our own script averages over energy, so counts and shares are approximate.", "A shell's centre is the mean energy of the middle 80% of its filled states, over all its element's atoms, and its marks are the means around their 10% and 90% points. Its count includes its share of the bonds, so a formally empty shell has one too.", "Energies are from the Fermi level, and states are counted down to −12 eV. A shell may have gaps between its marks, so its centre is a mean and needn't be a level. Weight in a distant band can pull a mark far out, and the centre too.", "Densities of states are of both spins, and are converged to about 5%, except beside narrow peaks and in dips. Those at the Fermi level are averaged over about 0.1 eV, so beside a steep edge they take in its tail.", "The rest of the states lies in shells that aren't named, such as most elements' outer s, or in no orbital, as between the atoms. Most metals' empty p shells aren't projected on, so their neighbours' counts and shares take in part of that weight.", "The remaining notes are on the crystal's structure and ground state.", "r²SCAN can give a metal moments that are too large, or that the real one lacks, and can choose the wrong order."], "structure": {"cell": {"a": 11.078, "b": 3.673, "c": 8.134, "beta": 117.04}, "sites": [["Ni", "4i", 0.0475, 0, 0.3917], ["Ni", "4i", 0.2857, 0, 0.6072], ["Ni", "4i", 0.3805, 0, 0.3926], ["Pd", "4i", 0.2076, 0, 0.8582], ["Pd", "4i", 0.4685, 0, 0.1411], ["Cu", "4i", 0.1293, 0, 0.139]], "relaxed_in": "r²SCAN", "starting_structure": "a calculated one from the Alexandria database"}, "values": {"filled_shells": {"Ni 3d": {"electrons_per_atom": 8.8, "centre_eV": -2.15, "lower_mark_eV": -4.1, "upper_mark_eV": -0.6}, "Pd 4d": {"electrons_per_atom": 9.4, "centre_eV": -2.98, "lower_mark_eV": -5.0, "upper_mark_eV": -0.8}, "Cu 3d": {"electrons_per_atom": 9.7, "centre_eV": -2.53, "lower_mark_eV": -4.2, "upper_mark_eV": -1.2}}, "states_at_the_fermi_level_per_eV_per_atom": 0.88, "mean_states_per_eV_per_atom_in_ranges_from_the_fermi_level": {"−1.5 to 0 eV": 1.79, "−0.3 to 0 eV": 1.02, "0 to 0.3 eV": 0.94, "0 to 1.5 eV": 0.53}, "shares_at_the_fermi_level_percent": {"Ni 3d": 65, "Pd 4d": 19, "Cu 3d": 5, "the rest": 12}, "states_at_the_fermi_level_per_eV_per_atom_of_its_element": {"Ni 3d": 1.15, "Pd 4d": 0.49, "Cu 3d": 0.24}}, "ground_state": {"method": "r²SCAN", "program": "our DFT code", "energy_above_hull_meV_per_atom": 56, "magnetic_order": "ferromagnetic"}, "notes_on_the_results": {"notes": ["Within 1.5 eV of the Fermi level the density of states, per eV and atom and averaged over about 0.1 eV, is highest (2.53) at −1.05 eV. Within 1.5 eV of the Fermi level it is lowest (0.27) at +1.15 eV."]}, "run_times": {"this_property": ["Our DFT code, r²SCAN single point with density of states (12 atoms, 11×11×11 k-mesh, 20×20×20 k-mesh for the density of states, spin-polarised): 6.7 min on 16 vCPUs (AMD EPYC)."]}}